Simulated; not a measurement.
{"formula": "Ba2SrWO6", "space_group": "Fm-3m", "property": "Bader charges", "method": {"name": "r²SCAN, with Bader's analysis of the density", "program": "our DFT code", "known_error": "In our tests on over 100 crystals, our DFT code's and VASP's mean charges of an element differed by 0.01 e in the median, and by about 0.3 e at most, in perchlorates, where our DFT code's match a calculation with all the electrons."}, "notes": ["A Bader charge is not an oxidation state: in a salt it's usually smaller, and in an alloy it also counts how the atoms share the space.", "Our own script averages the atoms' charges, and gives any maximum of the density on a bond between two like atoms of a non-metal or metalloid to those atoms.", "The values leave out spin–orbit coupling.", "The remaining notes are on the crystal's structure and ground state.", "In a wide-gap oxide of Ti, V, Nb, Ta, Mo or W, the gap in r²SCAN is typically 0 to 15% below the measured edge of absorption, by our tests."], "structure": {"cell": {"a": 8.611}, "sites": [["Ba", "8c", 0.25, 0.25, 0.25], ["Sr", "4a", 0, 0, 0], ["W", "4b", 0.5, 0.5, 0.5], ["O", "24e", 0.2769, 0, 0]], "relaxed_in": "r²SCAN", "starting_structure": "a calculated one from the Materials Project"}, "values": {"mean_charges_e": {"Ba": 1.62, "Sr": 1.57, "W": 3.16, "O": -1.33}, "mean_basin_volumes_Å3": {"Ba": 24.5, "Sr": 14.8, "W": 8.4, "O": 14.6}}, "ground_state": {"method": "r²SCAN", "program": "our DFT code", "energy_above_hull_meV_per_atom": 23, "magnetic_order": "none"}, "notes_on_the_results": {"notes": ["The remaining notes are on the crystal's structure and ground state.", "The crystal lies 23 meV per atom above another structure of this formula, one from the Materials Project in space group C2/m."]}, "run_times": {"this_property": ["Our DFT code, r²SCAN single point with Bader charges (10 atoms, 6×6×6 k-mesh): 10 s on 4 vCPUs (Intel Xeon)."]}}